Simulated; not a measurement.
{"formula": "Ag2HgSnTe3S", "space_group": "Cm", "property": "point defect", "of": {"defect": "Sb on Sn's site"}, "method": {"name": "HSE06 supercell at one k-point, with the atoms held where r²SCAN+rVV10 left them after a search in PBEsol, and corrected for its size", "program": "VASP 6.6.1, with our DFT code for the band gap and the permittivities, our DFT code for the step to the valence-band top, and pydefect 0.10.1 for the correction", "known_error": "Twenty donors' levels were 0.13 eV from measured ones on average, but the eight deeper than 0.1 eV were 0.3 off and the worst 1.2. Any check of this hybrid's levels against measurement, here or in the notes, used r²SCAN's step from the supercell's highest filled level to the valence-band top. None was repeated with the hybrid's own step, which is used here. That step is calculated in our DFT code, and is taken to be the same in VASP. At its one k-point the perfect supercell has relaxed to a structure that differs by 0.08 Å (root mean square) from the crystal's own cell. The band edges are that cell's, and the supercell's may differ, so the levels' places in the gap are less sure."}, "notes": ["Charges from +1 to −1 were calculated, in a supercell of 48 atoms whose images lie 11.8 Å apart. There, at one mean-value k-point, away from Γ, VASP relaxed eleven defect structures with PBEsol, and then, with r²SCAN+rVV10, the best at each charge that the defect held. A relaxation stops, often at its first step in the second functional, once it is predicted to gain under 4 meV more in the first or 8 meV in the second, and that gain is counted. One that runs out of steps may have up to 50 meV left. The size correction (after Kumagai and Oba) uses a static permittivity of 12.9 to 16.4 by axis, from our DFT code's perturbation theory with r²SCAN. That functional gives this crystal a direct gap of only 0.28 eV, so the permittivity is a rough one, from a coarse k-mesh that avoids the points of high symmetry.", "Only the nearest neighbours are listed, so longer bonds may be left out.", "The remaining notes are on the crystal's structure and ground state.", "The ground state's two gaps alone don't show whether spin–orbit coupling has inverted the bands.", "r²SCAN+rVV10 puts Cu's and Ag's filled d levels too high, so such a compound's gap is typically 0.6 to 1.1 eV too narrow, and can close."], "caution": "Some of these results are doubtful; see the notes after them.", "values": {"host_band_gap_eV": 0.55, "stable_charges": [1, 0], "transition_levels": [{"charges": "+1/0", "above_valence_band_eV": 0.41, "below_conduction_band_eV": 0.14}]}, "structure": {"cell": {"a": 8.739, "b": 8.94, "c": 7.628, "beta": 124.69}, "sites": [["Ag", "4b", 0, 0.219, 0], ["Hg", "2a", 0.5279, 0, 0.4713], ["Sn", "2a", 0.0243, 0, 0.4622], ["Te", "2a", 0.6351, 0, 0.1879], ["Te", "4b", 0.1214, 0.2446, 0.7298], ["S", "2a", 0.1451, 0, 0.2423]], "relaxed_in": "r²SCAN+rVV10", "starting_structure": "a calculated one from the Open Quantum Materials Database"}, "ground_state": {"method": "r²SCAN+rVV10", "program": "our DFT code", "energy_above_hull_meV_per_atom": 46, "magnetic_order": "none"}, "notes_on_the_results": {"notes": ["VASP then ran HSE06 on three of the defect's structures and on the perfect cell, with the atoms held. Those are the states that were stable in r²SCAN or might become so, and the hybrid hasn't tested any other charge. The valence-band top is the perfect cell's highest level, moved by HSE06's own step from its k-point to the true top, and the gap of 0.6 eV is HSE06's by our DFT code. These values leave out spin–orbit coupling, which narrows the ground state's gap by 0.10 eV. The step from the perfect cell's highest filled level to the valence-band top is 0.23 eV, by two HSE06 runs in our DFT code on r²SCAN+rVV10's structures: the perfect supercell at its one k-point, and the crystal's own cell on a k-mesh. Having only one k-point shifts that level, usually downwards through the exact exchange, and counting the step from it cancels that error.", "As the Fermi level rises through the gap, the defect's charge goes from +1 to 0. (+1/0) lies 0.41 eV above the valence-band top and 0.14 eV below the conduction-band bottom. No negative state was found to be stable in the gap (though the crossing (0/−1) lies only 0.12 eV inside the conduction band).", "Counting from the valence-band top, the study from r²SCAN+rVV10's energies, in the same gap, has (+1/0) at 0.36 eV.", "At a charge of +1, it has 1 S at 2.46 Å and 3 Te at 2.78 to 2.81 Å, where Sn had 1 S at 2.44 Å and 3 Te at 2.77 to 2.80 Å. At a charge of 0, with one unpaired electron and 73% of the atoms' spin on three Te, one S and one Sb, it has 1 S at 2.54 Å and 3 Te at 2.85 Å, where Sn had 1 S at 2.44 Å and 3 Te at 2.77 to 2.80 Å.", "Not every starting structure settled in the search for a distortion that traps an electron at a charge of +1, so a lower state at a charge of 0 may have been missed."]}, "run_times": {"this_property": ["Our DFT code, r²SCAN single point, 2 runs (8 atoms): 10 s (36 k-points) and 34 s (144 k-points) on 4 vCPUs (Intel Xeon).", "Our DFT code, r²SCAN single point with band energies (8 atoms, 100 k-points, bands at 147 k-points): 38 s on 16 vCPUs (Intel Xeon).", "Our DFT code, r²SCAN single point with band energies, 3 runs (8 atoms, 100 k-points): from 17 s (bands at 15 k-points) to 20 s (bands at 20 k-points) on 4 vCPUs, summing to 56 s.", "Our DFT code, HSE06 single point with band energies, 2 runs (8 atoms, 75 k-points): 3.3 min (bands at 5 k-points) and 3.8 min (bands at 4 k-points) on 16 vCPUs (AMD EPYC).", "Our DFT code, HSE06 single point (8 atoms, 75 k-points): 2.4 min on 16 vCPUs (AMD EPYC).", "Our DFT code, r²SCAN single point with band energies (8 atoms, 75 k-points, bands at 4 k-points): 21 s on 4 vCPUs (AMD EPYC).", "Our DFT code, r²SCAN DFPT permittivity and Born charges with their ground state (8 atoms, 32 k-points): 2.2 min on 16 vCPUs (AMD EPYC).", "Our DFT code, r²SCAN DFPT Γ-point phonons with their ground state (8 atoms, 32 k-points): 12 min on 16 vCPUs (AMD EPYC).", "pydefect, finite-size charge corrections, 12 runs: 1 to 2 s each on 4 vCPUs, summing to 23 s.", "Our DFT code, HSE06 single point of the perfect supercell for the step to the valence-band top (48 atoms, 1 k-point): 18 s on 16 vCPUs (Intel Xeon).", "Our DFT code, HSE06 single point with band edges for the step to the valence-band top (8 atoms, 100 k-points): 20 s on 16 vCPUs (Intel Xeon).", "Its runs, timed or not, include those on the perfect crystal, and the semilocal search for the defect's structures."]}}